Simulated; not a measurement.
{"material": "amorphous Ga₂Hf₂O₇ on InGaAs₂", "family": "amorphous insulators on silicon, germanium and other cubic channels", "design": {"channel": "InGaAs2", "host": "Ga", "guest": "Hf", "share": 0.5, "nitrogen": 0}, "what": "one periodic stack of amorphous Ga₂Hf₂O₇ and InGaAs₂(001), with two interfaces", "formula": "Ga52Hf28In24As40O110", "method": "A stack is periodic, with two abrupt interfaces on InGaAs₂(001), and has no native oxide, interlayer, hydrogen or fixed charge. Both of the channel's faces end in Ga and In. The insulator has just enough extra anions to take the electrons of the faces' cut bonds. The channel is an unstrained, ordered cell of eight atoms, and not a random alloy. The insulator was melted and quenched between the faces by the learned potential PET-MAD, with every mass set to 25 u, under restraints that keep the channel whole, its back bonds free of anions, the anions apart and the film unpolarised. Then r²SCAN relaxed it for up to about eight steps at one k-point, with the channel's inner planes held, and lined up the two sides by the potentials at their atoms. The insulator's edges are medians over 6 cells of the glass alone, which PET-MAD quenched and r²SCAN relaxed. They are from PBE0 with 1/ε∞ of exact exchange, in one snapshot of PET-MAD's zero-point and 300 K vibrations. The channel's edges are HSE06's at r²SCAN's lattice, with the valence edge raised as spin–orbit coupling raises r²SCAN's. The code is our DFT code, but for the channel's lattice and spin–orbit shift and the glass's ε∞, which are VASP's.", "check_against_measurements": {"summary": "This method failed its check, against internal photoemission from one group on 12 channels and photoemission from seven groups on silicon. Between channels, a change in the insulator's conduction edge over the channel's valence edge was 0.68 eV off (root mean square), where 0.5 was allowed and predicting no change gives 0.70. A change of insulator was 0.69 eV off for electrons, against 0.64, and 0.87 for holes, against 0.92. Without silica, both were about twice as far off as predicting no change. Against internal photoemission, the conduction edges of insulators other than silica lay 0.5 eV too low on silicon, on average, and 0.5 eV too high on germanium. Barriers for holes were 0.7 eV too high on average, and Al₂O₃'s and HfO₂'s on silicon 0.9 to 2.3 eV too high. Nine of the alloy channels weren't compared, SiGe among them. The channel's gap, which the barrier for electrons subtracts, is unchecked, as are the density, the permittivity and the bonds.", "properties": {}}, "caveats": ["The potential feels no long-range field, and it sets where the ions near the interface end up, and so the interface's dipole. Melting eight pairs again in r²SCAN moved their mean barriers by up to 0.7 eV, and the standard errors leave that out.", "A stack has a gap if r²SCAN gives it over 0.3 eV at its one k-point. The others are averaged in, and the mean is unsound if they are the majority.", "By our own rule, a cell is partly crystallised if its cations' strongest Bragg peak is over half a perfect crystal's. Glassy ones have 0.15 to 0.4 of it, and some lie between.", "The hybrid's gaps of these glasses can miss those of real films by about 2 eV either way. Silica's is 9.9 eV against a measured 8.9 (Afanas'ev and Stesmans, 2000)."], "against_photoemission": "This very pair wasn't compared. In the check's HfO₂ on InGaAs₂, the insulator's conduction edge over the channel's valence edge is within 0.1 eV of one group's measured value, and the barrier for holes is 0.55 eV above what follows from that group's gap of the insulator. This design may miss by another amount.", "this_stack": {"electron_barrier_ev": 2.041, "hole_barrier_ev": 3.035, "r2scan_gap_at_one_k_point_ev": 1.399}, "mean_of_all_stacks": {"electron_barrier_ev": 2.146, "hole_barrier_ev": 2.93, "percent_with_a_gap": 100.0}, "partly_crystallised": false, "strongest_bragg_peak_of_the_cations": 0.219, "mean_atom_of_the_channel_faces": {"bonds_to_insulator_anions": 2.438, "bonds_to_insulator_cations": 0.438, "bonds_along_the_face": 0.0, "share_with_under_four_bonds": 0.062}, "largest_force_left_ev_angstrom": 0.075, "quench_ps": 14.1, "structure_from_learned_potential": {"lattice_angstrom": [[11.782, 0.0, 0.0], [0.0, 11.782, 0.0], [0.0, 0.0, 32.887]], "sites_fractional": [["Ga", 0.0595, 0.0551, 0.4374], ["In", 0.2654, 0.2838, 0.4535], ["Ga", 0.9802, 0.4925, 0.4435], ["In", 0.2698, 0.8056, 0.457], ["Ga", 0.4997, 0.0143, 0.4374], ["In", 0.7609, 0.2729, 0.4667], ["Ga", 0.495, 0.5161, 0.4391], ["In", 0.7149, 0.7296, 0.4535], ["As", 0.1172, 0.3802, 0.4049], ["As", 0.3842, 0.1498, 0.399], ["As", 0.1201, 0.88, 0.4042], ["As", 0.374, 0.6491, 0.4019], ["As", 0.6279, 0.3767, 0.4059], ["As", 0.8871, 0.1447, 0.41], ["As", 0.6129, 0.8684, 0.4014], ["As", 0.8752, 0.6355, 0.4044], ["Ga", 0.001, 0.2531, 0.3588], ["In", 0.2589, 0.0079, 0.3581], ["Ga", 0.9981, 0.7515, 0.3589], ["In", 0.2536, 0.5078, 0.3588], ["Ga", 0.5099, 0.2589, 0.3576], ["In", 0.7555, 0.0031, 0.3615], ["Ga", 0.4996, 0.7502, 0.3562], ["In", 0.752, 0.5017, 0.3585], ["As", 0.1151, 0.125, 0.3135], ["As", 0.385, 0.375, 0.3135], ["As", 0.1151, 0.625, 0.3135], ["As", 0.385, 0.875, 0.3135], ["As", 0.6151, 0.125, 0.3135], ["As", 0.885, 0.375, 0.3135], ["As", 0.6151, 0.625, 0.3135], ["As", 0.885, 0.875, 0.3135], ["Ga", 0.0, 0.0, 0.2687], ["In", 0.25, 0.25, 0.2687], ["Ga", 0.0, 0.5, 0.2687], ["In", 0.25, 0.75, 0.2687], ["Ga", 0.5, 0.0, 0.2687], ["In", 0.75, 0.25, 0.2687], ["Ga", 0.5, 0.5, 0.2687], ["In", 0.75, 0.75, 0.2687], ["As", 0.1151, 0.375, 0.2239], ["As", 0.385, 0.125, 0.2239], ["As", 0.1151, 0.875, 0.2239], ["As", 0.385, 0.625, 0.2239], ["As", 0.6151, 0.375, 0.2239], ["As", 0.885, 0.125, 0.2239], ["As", 0.6151, 0.875, 0.2239], ["As", 0.885, 0.625, 0.2239], ["Ga", 0.0, 0.25, 0.1791], ["In", 0.25, 0.0, 0.1791], ["Ga", 0.0, 0.75, 0.1791], ["In", 0.25, 0.5, 0.1791], ["Ga", 0.5, 0.25, 0.1791], ["In", 0.75, 0.0, 0.1791], ["Ga", 0.5, 0.75, 0.1791], ["In", 0.75, 0.5, 0.1791], ["As", 0.1151, 0.125, 0.1343], ["As", 0.385, 0.375, 0.1343], ["As", 0.1151, 0.625, 0.1343], ["As", 0.385, 0.875, 0.1343], ["As", 0.6151, 0.125, 0.1343], ["As", 0.885, 0.375, 0.1343], ["As", 0.6151, 0.625, 0.1343], ["As", 0.885, 0.875, 0.1343], ["Ga", 0.9969, 0.0002, 0.0927], ["In", 0.2485, 0.2551, 0.0861], ["Ga", 0.0015, 0.4995, 0.0888], ["In", 0.251, 0.7502, 0.0927], ["Ga", 0.4951, 0.0061, 0.087], ["In", 0.7419, 0.2585, 0.0904], ["Ga", 0.498, 0.506, 0.0876], ["In", 0.746, 0.7523, 0.0873], ["As", 0.1041, 0.3703, 0.0381], ["As", 0.3953, 0.148, 0.0373], ["As", 0.1326, 0.8939, 0.0511], ["As", 0.3605, 0.6174, 0.0455], ["As", 0.6322, 0.3967, 0.0417], ["As", 0.8664, 0.1119, 0.0521], ["As", 0.5998, 0.8729, 0.0408], ["As", 0.8955, 0.6323, 0.0444], ["Ga", 0.9816, 0.2177, 0.0051], ["In", 0.2471, 0.0228, 0.9997], ["Ga", 0.042, 0.7557, 0.0093], ["In", 0.2281, 0.5075, 0.9907], ["Ga", 0.5147, 0.2928, 0.9925], ["In", 0.7105, 0.0305, 0.0025], ["Ga", 0.4587, 0.7525, 0.0024], ["In", 0.8199, 0.4611, 0.9979], ["Ga", 0.4705, 0.3178, 0.5084], ["O", 0.8055, 0.1389, 0.514], ["Hf", 0.4831, 0.7723, 0.8627], ["O", 0.8477, 0.0526, 0.7181], ["O", 0.2868, 0.0627, 0.6497], ["O", 0.0858, 0.6361, 0.9749], ["O", 0.4574, 0.9931, 0.7122], ["O", 0.6335, 0.7842, 0.8952], ["Ga", 0.7866, 0.8539, 0.638], ["Hf", 0.8242, 0.1219, 0.5783], ["O", 0.411, 0.4124, 0.4689], ["Ga", 0.0423, 0.9858, 0.9443], ["Hf", 0.3093, 0.3196, 0.7529], ["Hf", 0.8091, 0.5031, 0.7898], ["Ga", 0.551, 0.9392, 0.67], ["O", 0.6591, 0.5386, 0.7419], ["O", 0.275, 0.5077, 0.9284], ["Ga", 0.1047, 0.1272, 0.7667], ["Ga", 0.2856, 0.7293, 0.6957], ["Hf", 0.2284, 0.6122, 0.8817], ["O", 0.8669, 0.5313, 0.9405], ["O", 0.8465, 0.305, 0.5655], ["Hf", 0.8521, 0.1608, 0.7626], ["O", 0.3952, 0.9038, 0.8898], ["O", 0.9273, 0.7964, 0.6543], ["O", 0.7708, 0.8724, 0.4918], ["O", 0.4699, 0.2875, 0.6422], ["O", 0.3048, 0.541, 0.8279], ["Ga", 0.7797, 0.4687, 0.8988], ["O", 0.4536, 0.0189, 0.8158], ["O", 0.0486, 0.5976, 0.885], ["O", 0.612, 0.0928, 0.6728], ["Ga", 0.7998, 0.4606, 0.6879], ["Ga", 0.1748, 0.5625, 0.6124], ["O", 0.9165, 0.7752, 0.8794], ["Hf", 0.9605, 0.6823, 0.931], ["O", 0.7871, 0.7543, 0.5935], ["O", 0.0555, 0.6262, 0.6384], ["O", 0.6956, 0.2258, 0.7469], ["O", 0.2845, 0.6647, 0.6423], ["O", 0.8968, 0.5454, 0.5711], ["Ga", 0.3353, 0.0157, 0.8541], ["O", 0.6421, 0.5255, 0.9189], ["Hf", 0.9737, 0.6712, 0.8331], ["O", 0.5111, 0.3145, 0.9353], ["Hf", 0.3017, 0.0477, 0.5123], ["O", 0.8002, 0.044, 0.9463], ["Hf", 0.2715, 0.994, 0.7068], ["Hf", 0.6512, 0.2424, 0.6449], ["Hf", 0.4794, 0.8952, 0.7717], ["O", 0.5785, 0.7561, 0.749], ["O", 0.8011, 0.931, 0.8415], ["O", 0.999, 0.2271, 0.737], ["Ga", 0.941, 0.4003, 0.593], ["Hf", 0.642, 0.0293, 0.8305], ["Hf", 0.4734, 0.2543, 0.8813], ["O", 0.511, 0.8846, 0.6193], ["O", 0.7767, 0.662, 0.5101], ["Hf", 0.4599, 0.499, 0.9313], ["O", 0.3702, 0.8, 0.8145], ["Hf", 0.0265, 0.3744, 0.769], ["Hf", 0.1416, 0.0839, 0.6071], ["Hf", 0.4725, 0.4437, 0.6113], ["O", 0.2702, 0.1652, 0.7215], ["O", 0.7653, 0.3068, 0.894], ["O", 0.6688, 0.3721, 0.6876], ["O", 0.4791, 0.5894, 0.5748], ["O", 0.1716, 0.1136, 0.4681], ["O", 0.6114, 0.0843, 0.4677], ["O", 0.1365, 0.8995, 0.5986], ["Hf", 0.3191, 0.2346, 0.6648], ["Ga", 0.6598, 0.6781, 0.9353], ["Hf", 0.4569, 0.6772, 0.5247], ["O", 0.5923, 0.2017, 0.8448], ["O", 0.9914, 0.1201, 0.5843], ["O", 0.829, 0.5299, 0.8516], ["Hf", 0.8946, 0.6306, 0.6268], ["O", 0.3002, 0.3735, 0.698], ["Hf", 0.9676, 0.9564, 0.8379], ["Ga", 0.0652, 0.8679, 0.6495], ["Ga", 0.2924, 0.8601, 0.9295], ["O", 0.0184, 0.8261, 0.804], ["O", 0.8824, 0.4427, 0.7348], ["O", 0.1618, 0.6492, 0.5627], ["O", 0.5539, 0.6267, 0.4767], ["O", 0.4268, 0.0188, 0.5492], ["O", 0.0646, 0.1056, 0.9803], ["O", 0.6377, 0.4011, 0.6044], ["O", 0.2016, 0.757, 0.9064], ["O", 0.4141, 0.433, 0.9853], ["O", 0.3852, 0.9427, 0.4679], ["O", 0.4784, 0.2452, 0.7332], ["Ga", 0.4571, 0.508, 0.824], ["O", 0.4454, 0.4181, 0.7772], ["Ga", 0.7143, 0.0167, 0.5002], ["O", 0.0341, 0.5781, 0.4899], ["O", 0.6757, 0.3944, 0.8044], ["O", 0.2107, 0.41, 0.5149], ["O", 0.4574, 0.419, 0.8703], ["O", 0.3748, 0.1999, 0.4947], ["O", 0.1685, 0.2573, 0.787], ["O", 0.8919, 0.4562, 0.6427], ["Ga", 0.7405, 0.2771, 0.8371], ["O", 0.9888, 0.5324, 0.7952], ["O", 0.2945, 0.4557, 0.6095], ["O", 0.3437, 0.1575, 0.876], ["O", 0.2256, 0.6871, 0.7446], ["O", 0.9817, 0.0832, 0.7992], ["Ga", 0.2153, 0.5809, 0.7841], ["O", 0.965, 0.9953, 0.8965], ["O", 0.6434, 0.1845, 0.9777], ["O", 0.2094, 0.8909, 0.5148], ["O", 0.6287, 0.332, 0.5099], ["O", 0.6459, 0.0053, 0.8897], ["O", 0.5232, 0.5807, 0.6517], ["O", 0.596, 0.8494, 0.8198], ["O", 0.6585, 0.1869, 0.5866], ["O", 0.1968, 0.9619, 0.8347], ["O", 0.0431, 0.0281, 0.659], ["Hf", 0.6129, 0.6648, 0.6974], ["O", 0.8867, 0.3255, 0.8026], ["Ga", 0.576, 0.1185, 0.7293], ["O", 0.1921, 0.8522, 0.6817], ["O", 0.2204, 0.1519, 0.5562], ["O", 0.8168, 0.9983, 0.6254], ["Hf", 0.4356, 0.717, 0.622], ["Ga", 0.8935, 0.0804, 0.6671], ["Hf", 0.2361, 0.33, 0.5684], ["O", 0.3234, 0.873, 0.747], ["O", 0.8066, 0.6772, 0.7943], ["O", 0.1509, 0.9874, 0.7517], ["O", 0.7761, 0.1347, 0.8182], ["O", 0.1933, 0.2471, 0.6252], ["O", 0.6187, 0.0086, 0.7655], ["O", 0.7934, 0.7547, 0.946], ["Ga", 0.7659, 0.2055, 0.942], ["O", 0.4099, 0.6432, 0.892], ["O", 0.7681, 0.6154, 0.6731], ["O", 0.8699, 0.294, 0.9729], ["O", 0.9966, 0.8391, 0.962], ["O", 0.3633, 0.7749, 0.569], ["Ga", 0.2088, 0.8034, 0.5612], ["O", 0.201, 0.983, 0.9399], ["O", 0.8226, 0.2067, 0.6423], ["Ga", 0.5424, 0.9378, 0.5669], ["O", 0.1529, 0.6827, 0.8227], ["Ga", 0.6575, 0.7169, 0.7963], ["O", 0.1821, 0.4484, 0.7597], ["Ga", 0.6908, 0.3259, 0.5602], ["Hf", 0.2033, 0.8406, 0.7922], ["Hf", 0.5987, 0.3695, 0.7481], ["O", 0.4173, 0.3505, 0.5602], ["Ga", 0.7381, 0.7944, 0.5413], ["O", 0.3, 0.6581, 0.4967], ["Ga", 0.8875, 0.5552, 0.5159], ["O", 0.554, 0.6292, 0.8262], ["O", 0.6679, 0.8273, 0.6741], ["Hf", 0.7757, 0.9038, 0.9035], ["O", 0.8683, 0.4302, 0.4797], ["O", 0.3578, 0.8543, 0.9798], ["Ga", 0.1768, 0.5632, 0.5147], ["O", 0.5746, 0.7964, 0.5395], ["O", 0.6966, 0.974, 0.557], ["O", 0.0922, 0.4205, 0.586], ["O", 0.5271, 0.6545, 0.9649], ["O", 0.4442, 0.7628, 0.6837]]}, "structure_after_r2scan": {"lattice_angstrom": [[11.782, 0.0, 0.0], [0.0, 11.782, 0.0], [0.0, 0.0, 32.887]], "sites_fractional": [["Ga", 0.0589, 0.0449, 0.438], ["In", 0.265, 0.2741, 0.4545], ["Ga", 0.9777, 0.4817, 0.4426], ["In", 0.2729, 0.7912, 0.4562], ["Ga", 0.4996, 0.0077, 0.437], ["In", 0.7603, 0.257, 0.4669], ["Ga", 0.4969, 0.5027, 0.4393], ["In", 0.7135, 0.7161, 0.4536], ["As", 0.1169, 0.372, 0.4051], ["As", 0.3841, 0.1451, 0.3993], ["As", 0.1195, 0.8709, 0.4047], ["As", 0.377, 0.64, 0.4024], ["As", 0.6291, 0.3672, 0.406], ["As", 0.8888, 0.1385, 0.4098], ["As", 0.613, 0.8612, 0.4018], ["As", 0.8765, 0.6303, 0.4045], ["Ga", 0.9998, 0.2506, 0.3585], ["In", 0.2552, 0.0038, 0.359], ["Ga", 0.9969, 0.7492, 0.3586], ["In", 0.25, 0.5036, 0.3594], ["Ga", 0.5077, 0.2565, 0.3575], ["In", 0.7537, 0.9998, 0.3622], ["Ga", 0.4976, 0.7474, 0.3561], ["In", 0.7498, 0.4987, 0.3589], ["As", 0.1151, 0.125, 0.3135], ["As", 0.385, 0.375, 0.3135], ["As", 0.1151, 0.625, 0.3135], ["As", 0.385, 0.875, 0.3135], ["As", 0.6151, 0.125, 0.3135], ["As", 0.885, 0.375, 0.3135], ["As", 0.6151, 0.625, 0.3135], ["As", 0.885, 0.875, 0.3135], ["Ga", 0.0, 0.0, 0.2687], ["In", 0.25, 0.25, 0.2687], ["Ga", 0.0, 0.5, 0.2687], ["In", 0.25, 0.75, 0.2687], ["Ga", 0.5, 0.0, 0.2687], ["In", 0.75, 0.25, 0.2687], ["Ga", 0.5, 0.5, 0.2687], ["In", 0.75, 0.75, 0.2687], ["As", 0.1151, 0.375, 0.2239], ["As", 0.385, 0.125, 0.2239], ["As", 0.1151, 0.875, 0.2239], ["As", 0.385, 0.625, 0.2239], ["As", 0.6151, 0.375, 0.2239], ["As", 0.885, 0.125, 0.2239], ["As", 0.6151, 0.875, 0.2239], ["As", 0.885, 0.625, 0.2239], ["Ga", 0.0, 0.25, 0.1791], ["In", 0.25, 0.0, 0.1791], ["Ga", 0.0, 0.75, 0.1791], ["In", 0.25, 0.5, 0.1791], ["Ga", 0.5, 0.25, 0.1791], ["In", 0.75, 0.0, 0.1791], ["Ga", 0.5, 0.75, 0.1791], ["In", 0.75, 0.5, 0.1791], ["As", 0.1151, 0.125, 0.1343], ["As", 0.385, 0.375, 0.1343], ["As", 0.1151, 0.625, 0.1343], ["As", 0.385, 0.875, 0.1343], ["As", 0.6151, 0.125, 0.1343], ["As", 0.885, 0.375, 0.1343], ["As", 0.6151, 0.625, 0.1343], ["As", 0.885, 0.875, 0.1343], ["Ga", 0.9995, 0.9972, 0.0925], ["In", 0.2501, 0.2511, 0.0859], ["Ga", 0.0021, 0.4969, 0.0889], ["In", 0.2535, 0.7474, 0.0921], ["Ga", 0.4959, 0.0023, 0.087], ["In", 0.7444, 0.2556, 0.0901], ["Ga", 0.5006, 0.502, 0.0876], ["In", 0.7471, 0.7498, 0.0873], ["As", 0.1015, 0.3627, 0.0384], ["As", 0.394, 0.1388, 0.0371], ["As", 0.1298, 0.8867, 0.0502], ["As", 0.3604, 0.6086, 0.0458], ["As", 0.632, 0.3911, 0.0412], ["As", 0.8666, 0.1056, 0.052], ["As", 0.5978, 0.8647, 0.0407], ["As", 0.8915, 0.6243, 0.0443], ["Ga", 0.9813, 0.2082, 0.0041], ["In", 0.2473, 0.0102, 0.9986], ["Ga", 0.0367, 0.7454, 0.0097], ["In", 0.2273, 0.4973, 0.9914], ["Ga", 0.5122, 0.2821, 0.9935], ["In", 0.7097, 0.0227, 0.0034], ["Ga", 0.4581, 0.7405, 0.0019], ["In", 0.8192, 0.4514, 0.9976], ["Ga", 0.4726, 0.3009, 0.5085], ["O", 0.8062, 0.1197, 0.5146], ["Hf", 0.4802, 0.7523, 0.863], ["O", 0.8439, 0.027, 0.7179], ["O", 0.2855, 0.0393, 0.6497], ["O", 0.0844, 0.6243, 0.9759], ["O", 0.4545, 0.9701, 0.7123], ["O", 0.6292, 0.7658, 0.8955], ["Ga", 0.7848, 0.8342, 0.6379], ["Hf", 0.8241, 0.1021, 0.5782], ["O", 0.4138, 0.3984, 0.4696], ["Ga", 0.0389, 0.9734, 0.9444], ["Hf", 0.3052, 0.2956, 0.7525], ["Hf", 0.8054, 0.4812, 0.7888], ["Ga", 0.5476, 0.9162, 0.67], ["O", 0.6571, 0.5173, 0.7421], ["O", 0.2721, 0.4892, 0.9288], ["Ga", 0.0961, 0.1015, 0.7681], ["Ga", 0.2834, 0.7077, 0.6957], ["Hf", 0.2249, 0.5905, 0.8818], ["O", 0.8677, 0.5185, 0.94], ["O", 0.8461, 0.2851, 0.5663], ["Hf", 0.8459, 0.1351, 0.7622], ["O", 0.3895, 0.8818, 0.8896], ["O", 0.9255, 0.7759, 0.6536], ["O", 0.7665, 0.8574, 0.4918], ["O", 0.47, 0.2662, 0.6425], ["O", 0.3005, 0.516, 0.8282], ["Ga", 0.7804, 0.4522, 0.8988], ["O", 0.4485, 0.996, 0.8159], ["O", 0.0465, 0.5767, 0.8849], ["O", 0.6084, 0.0702, 0.6726], ["Ga", 0.7976, 0.4387, 0.687], ["Ga", 0.1739, 0.5418, 0.6116], ["O", 0.92, 0.7582, 0.878], ["Hf", 0.9629, 0.6684, 0.9305], ["O", 0.7842, 0.735, 0.5933], ["O", 0.0533, 0.6054, 0.6368], ["O", 0.6922, 0.2038, 0.7448], ["O", 0.2823, 0.6433, 0.6423], ["O", 0.8961, 0.5255, 0.5706], ["Ga", 0.3296, 0.9942, 0.8541], ["O", 0.6421, 0.5074, 0.9196], ["Hf", 0.971, 0.6472, 0.8325], ["O", 0.5033, 0.2965, 0.9362], ["Hf", 0.3013, 0.0322, 0.5113], ["O", 0.7951, 0.0325, 0.9463], ["Hf", 0.2669, 0.972, 0.7068], ["Hf", 0.6503, 0.2203, 0.6454], ["Hf", 0.4757, 0.8723, 0.7714], ["O", 0.5761, 0.7346, 0.7491], ["O", 0.7956, 0.9131, 0.8427], ["O", 0.9926, 0.2021, 0.7373], ["Ga", 0.9419, 0.3811, 0.5927], ["Hf", 0.6352, 0.009, 0.8312], ["Hf", 0.4667, 0.2353, 0.8825], ["O", 0.5088, 0.8623, 0.6191], ["O", 0.7778, 0.6469, 0.5101], ["Hf", 0.4588, 0.4834, 0.9314], ["O", 0.3665, 0.7778, 0.8144], ["Hf", 0.0217, 0.3502, 0.769], ["Hf", 0.1415, 0.0638, 0.6069], ["Hf", 0.4724, 0.4236, 0.6121], ["O", 0.2694, 0.1424, 0.721], ["O", 0.764, 0.2903, 0.8939], ["O", 0.6644, 0.3538, 0.687], ["O", 0.479, 0.5692, 0.5751], ["O", 0.1711, 0.1042, 0.4681], ["O", 0.6116, 0.0751, 0.4684], ["O", 0.1361, 0.8792, 0.5981], ["Hf", 0.32, 0.2108, 0.6646], ["Ga", 0.6596, 0.6612, 0.9354], ["Hf", 0.4561, 0.6562, 0.5248], ["O", 0.5875, 0.1827, 0.847], ["O", 0.9906, 0.1027, 0.5859], ["O", 0.828, 0.5101, 0.851], ["Hf", 0.8921, 0.6109, 0.6262], ["O", 0.2999, 0.3499, 0.6978], ["Hf", 0.9637, 0.9283, 0.8392], ["Ga", 0.0635, 0.8466, 0.6487], ["Ga", 0.2861, 0.8409, 0.9295], ["O", 0.015, 0.8018, 0.8033], ["O", 0.8789, 0.4183, 0.7341], ["O", 0.1627, 0.6295, 0.562], ["O", 0.556, 0.6116, 0.4769], ["O", 0.4229, 0.9999, 0.5496], ["O", 0.0637, 0.0952, 0.9795], ["O", 0.637, 0.3822, 0.6049], ["O", 0.1963, 0.7357, 0.9068], ["O", 0.4131, 0.4223, 0.9858], ["O", 0.3838, 0.9334, 0.466], ["O", 0.475, 0.2218, 0.7339], ["Ga", 0.4535, 0.4865, 0.8236], ["O", 0.4416, 0.3971, 0.7766], ["Ga", 0.711, 0.0012, 0.5006], ["O", 0.0337, 0.561, 0.4899], ["O", 0.6728, 0.3709, 0.8035], ["O", 0.2108, 0.3907, 0.5142], ["O", 0.4564, 0.4001, 0.8705], ["O", 0.3752, 0.1844, 0.4952], ["O", 0.1634, 0.2317, 0.7863], ["O", 0.8904, 0.4362, 0.6422], ["Ga", 0.7373, 0.257, 0.8376], ["O", 0.9847, 0.5088, 0.7942], ["O", 0.2944, 0.4357, 0.6092], ["O", 0.339, 0.1356, 0.8761], ["O", 0.2242, 0.6634, 0.7444], ["O", 0.9731, 0.0563, 0.7999], ["Ga", 0.213, 0.5568, 0.7838], ["O", 0.9593, 0.9766, 0.897], ["O", 0.6437, 0.1762, 0.9791], ["O", 0.2112, 0.8727, 0.514], ["O", 0.6305, 0.3142, 0.5105], ["O", 0.638, 0.9848, 0.8903], ["O", 0.5209, 0.56, 0.6523], ["O", 0.5925, 0.8278, 0.8199], ["O", 0.6592, 0.1679, 0.5872], ["O", 0.1918, 0.938, 0.8346], ["O", 0.0433, 0.0067, 0.6595], ["Hf", 0.6121, 0.6442, 0.6973], ["O", 0.8835, 0.3034, 0.8032], ["Ga", 0.5724, 0.0956, 0.7291], ["O", 0.1885, 0.8293, 0.6818], ["O", 0.2169, 0.1312, 0.5558], ["O", 0.8177, 0.978, 0.625], ["Hf", 0.4325, 0.6957, 0.6218], ["Ga", 0.8934, 0.0592, 0.6674], ["Hf", 0.2372, 0.3094, 0.5677], ["O", 0.319, 0.8511, 0.7468], ["O", 0.8031, 0.6549, 0.794], ["O", 0.1463, 0.9652, 0.7516], ["O", 0.7669, 0.1152, 0.8173], ["O", 0.1961, 0.2258, 0.6248], ["O", 0.6146, 0.9874, 0.766], ["O", 0.7933, 0.7397, 0.9449], ["Ga", 0.7643, 0.1942, 0.9425], ["O", 0.4061, 0.6234, 0.8917], ["O", 0.7665, 0.5944, 0.6733], ["O", 0.8692, 0.2845, 0.9723], ["O", 0.9949, 0.8263, 0.962], ["O", 0.3623, 0.7545, 0.5687], ["Ga", 0.2086, 0.7844, 0.5602], ["O", 0.1975, 0.9663, 0.9394], ["O", 0.8209, 0.1861, 0.6442], ["Ga", 0.5381, 0.9172, 0.5668], ["O", 0.1505, 0.6589, 0.8221], ["Ga", 0.6544, 0.6954, 0.7965], ["O", 0.1786, 0.4241, 0.7598], ["Ga", 0.691, 0.3075, 0.561], ["Hf", 0.1995, 0.8169, 0.7919], ["Hf", 0.5952, 0.3476, 0.7476], ["O", 0.418, 0.3307, 0.5605], ["Ga", 0.7356, 0.7773, 0.5412], ["O", 0.3006, 0.6391, 0.4961], ["Ga", 0.8866, 0.5383, 0.5154], ["O", 0.55, 0.6081, 0.826], ["O", 0.6661, 0.806, 0.674], ["Hf", 0.7711, 0.8902, 0.9043], ["O", 0.8662, 0.4161, 0.4782], ["O", 0.3546, 0.8404, 0.9796], ["Ga", 0.1772, 0.5451, 0.5138], ["O", 0.5716, 0.7773, 0.5392], ["O", 0.6925, 0.9552, 0.5572], ["O", 0.0934, 0.3992, 0.5858], ["O", 0.5258, 0.6402, 0.9648], ["O", 0.4414, 0.7425, 0.6835]]}, "definitions": "The barrier for holes is the channel's valence edge less the insulator's, and that for electrons is the insulator's conduction edge less the channel's. By our own rule, the glass's valence edge passes over one filled level for every 20 anions, which in oxides usually puts it 0.2 to 0.7 eV under the highest, and with nitrogen can put it further. Its conduction edge passes over up to as many empty levels that are spread over fewer than ten atoms.", "run_times": ["r²SCAN and HSE06 on the channel's crystal in our DFT code (8 atoms): 279 s on 16 vCPUs (AMD EPYC).", "melt, quench and vibrations of the glass with PET-MAD, 6 runs (110 atoms): 1,076 to 1,685 s each on 4 vCPUs (Intel Xeon).", "r²SCAN relaxation of the glass in our DFT code, 6 runs (110 atoms): 216 to 539 s each on 16 vCPUs (AMD EPYC).", "levels of the glass in our DFT code, once with HSE06 and twice with dielectric-dependent PBE0, 6 runs (110 atoms): 463 to 854 s each on 16 vCPUs (AMD EPYC, Intel Xeon).", "melt and quench of the insulator on the channel with PET-MAD, 10 runs (254 atoms): 666 to 1,337 s each on 16 vCPUs (AMD EPYC, Intel Xeon).", "r²SCAN relaxation of the stack in our DFT code, 10 runs (254 atoms): 360 to 1,750 s each on 16 vCPUs (AMD EPYC, Intel Xeon)."]}